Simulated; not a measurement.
{"formula": "Cs2LiInSb2", "space_group": "Ibam", "property": "orbital make-up of the electronic states", "method": {"name": "r²SCAN+rVV10, with Löwdin's projections of the states", "program": "our DFT code", "known_error": "In our tests on 61 crystals, our DFT code and VASP agreed within 0.05 eV on a centre and 1 point on a share nine times in ten, but another choice of orbitals often changes a share by 10 to 60% of itself, and typically moves a centre by 0.1 eV, or by 0.3 for an early metal's d and 0.7 for a metal's p."}, "notes": ["Our DFT code projects the states on free atoms' orbitals, made orthogonal by Löwdin's method, and our own script averages over energy, so counts and shares are approximate.", "A shell's centre is the mean energy of the middle 80% of its filled states, over all its element's atoms, and its marks are the means around their 10% and 90% points. Its count includes its share of the bonds, so a formally empty shell has one too.", "Energies are from the valence-band top, and states are counted down to −17 eV. A shell may have gaps between its marks, so its centre is a mean and needn't be a level. Weight in a distant band can pull a mark far out, and the centre too.", "The shares of the highest filled and the lowest empty state are means over any states that are degenerate with them. Those within 0.3 eV can differ, since a flatter band nearby can outweigh that state.", "The rest of the states lies in shells that aren't named, such as most elements' outer s, or in no orbital, as between the atoms. At the lowest empty state it is so large that the named shells are a poor description. Most metals' empty p shells aren't projected on, so their neighbours' counts and shares take in part of that weight.", "The empty d shell of Cs isn't projected on, so the other atoms' shares take in part of that weight.", "These states are calculated without spin–orbit coupling, which would split Cs 5p, In 5p and Sb 5p.", "The remaining notes are on the crystal's structure and ground state.", "Without spin–orbit coupling, a narrow gap in r²SCAN+rVV10 of a compound of Sb, Te, Hg or Tl can be too wide as well as too narrow.", "With spin–orbit coupling a gap in r²SCAN+rVV10 is usually too narrow, so it needn't be nearer the real one than the gap without."], "values": {"filled_shells": {"Cs 5p": {"electrons_per_atom": 5.9, "centre_eV": -9.68, "lower_mark_eV": -10.1, "upper_mark_eV": -9.1}, "In 5s": {"electrons_per_atom": 1.1, "centre_eV": -5.56, "lower_mark_eV": -9.8, "upper_mark_eV": -4.4}, "In 5p": {"electrons_per_atom": 1.9, "centre_eV": null, "lower_mark_eV": null, "upper_mark_eV": -1.3}, "Sb 5s": {"electrons_per_atom": 1.6, "centre_eV": -8.39, "lower_mark_eV": -10.1, "upper_mark_eV": -5.3}, "Sb 5p": {"electrons_per_atom": 4.2, "centre_eV": -1.46, "lower_mark_eV": -3.9, "upper_mark_eV": -0.4}}, "shares_within_0.3_eV_of_the_valence_band_top_percent": {"Sb 5p": 93, "In 5p": 1, "the rest": 6}, "shares_within_0.3_eV_of_the_conduction_band_bottom_percent": {"Sb 5p": 32, "In 5s": 31, "In 5p": 2, "Sb 5s": 1, "the rest": 34}, "shares_of_the_highest_filled_state_percent": {"Sb 5p": 96, "the rest": 4}, "shares_of_the_lowest_empty_state_percent": {"Sb 5p": 28, "In 5s": 27, "the rest": 44}}, "structure": {"cell": {"a": 7.05, "b": 17.342, "c": 7.106}, "sites": [["Cs", "8j", 0.2389, 0.1738, 0], ["Li", "4a", 0, 0, 0.25], ["In", "4b", 0.5, 0, 0.25], ["Sb", "8j", 0.2388, 0.4096, 0]], "relaxed_in": "r²SCAN+rVV10", "starting_structure": "a calculated one from the Alexandria database"}, "ground_state": {"method": "r²SCAN+rVV10", "program": "our DFT code", "energy_above_hull_meV_per_atom": 0, "magnetic_order": "none"}, "notes_on_the_results": {"notes": ["Part of In 5p lies far down, among the s bands, which pull its lower mark down to −9.2 eV, and can pull its centre too, which comes out at −3.78 eV, so neither is given as a value.", "The highest energy at which Cs 5p holds most of the states is −8.89 eV, with no empty range between that and the next filled states."]}, "run_times": {"this_property": ["Our DFT code, r²SCAN+rVV10 single point with density of states (12 atoms, 5×5×5 k-mesh, 9×9×9 k-mesh for the density of states): 37 s on 16 vCPUs (AMD EPYC)."]}}